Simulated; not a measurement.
{"formula": "C2H8AgAsF6N2", "space_group": "Pnma", "property": "effective masses", "method": {"name": "r²SCAN+rVV10 without spin–orbit coupling or phonons, as the bare bands' conductivity masses, averaged over each edge's carriers at 300 K", "program": "The DFT code and BoltzTraP2 26.3.1", "known_error": "We have no test on bands as narrow as its holes', whose masses depend strongly on the functional, and whose real carriers often hop as small polarons, while in our tests the electrons' masses of 12 semiconductors were 8% off HSE06's."}, "notes": ["A carrier's mass is the harmonic mean over directions.", "The distance to the next band is the least at one k-point, among the states within 0.1 eV of the edge.", "The remaining notes are on the crystal's structure and ground state.", "r²SCAN+rVV10 puts Cu's and Ag's filled d levels too high, so such a compound's gap is typically 0.6 to 1.1 eV too narrow, and can close."], "structure": {"cell": {"a": 9.946, "b": 10.527, "c": 7.768}, "sites": [["Ag", "4c", 0.16, 0.25, 0.0952], ["C", "8d", 0.0717, 0.5212, 0.9843], ["As", "4c", 0.0214, 0.25, 0.5477], ["N", "8d", 0.164, 0.0469, 0.1005], ["H", "8d", 0.0796, 0.6242, 0.0034], ["H", "8d", 0.1004, 0.5001, 0.8515], ["H", "8d", 0.1447, 0.019, 0.2234], ["H", "8d", 0.2595, 0.0189, 0.0739], ["F", "4c", 0.1012, 0.25, 0.7465], ["F", "4c", 0.4422, 0.25, 0.1524], ["F", "8d", 0.089, 0.6329, 0.3809], ["F", "8d", 0.1318, 0.1331, 0.4749]], "relaxed_in": "r²SCAN+rVV10", "starting_structure": "a measured one from the Crystallography Open Database"}, "values": {"electron_mass_mₑ": 2.1, "electron_masses_by_direction_mₑ": {"along b": 1.1, "along a": 3.4, "along c": 4.5}, "electron_density_of_states_mass_mₑ": 2.6, "effective_density_of_conduction_states_at_300_K_per_cm3": 1e+20, "conduction_bottom_at": "Γ", "distance_to_the_next_conduction_band_eV": 0.07, "hole_mass_mₑ": 5.1, "hole_masses_by_direction_mₑ": {"along b": 2.9, "along a": 6.0, "along c": 12}, "hole_density_of_states_mass_mₑ": 6.0, "effective_density_of_valence_states_at_300_K_per_cm3": 3.7e+20, "valence_top_at": "Γ", "distance_to_the_next_valence_band_eV": 0.0}, "ground_state": {"method": "r²SCAN+rVV10", "program": "dft", "energy_above_hull_meV_per_atom": 149, "magnetic_order": "none"}, "notes_on_the_results": {"notes": ["The remaining notes are on the crystal's structure and ground state.", "Its volume ends 6% smaller than in the measured structure from which it began. The calculation leaves out thermal and zero-point expansion."]}, "run_times": {"this_property": ["r²SCAN+rVV10 single point with band energies, 7 runs (80 atoms, 3×3×3 k-mesh): from 14 s (bands at 2 k-points) to 2.5 min (bands at 320 k-points) on 16 vCPUs (AMD EPYC), summing to 8.3 min.", "BoltzTraP2, band interpolation and Boltzmann transport (80 atoms, 8 bands, 397 irreducible k-points): 6 s on 4 vCPUs (AMD EPYC).", "Together these used 2.2 vCPU-hours."]}}